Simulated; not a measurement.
{"formula": "Sr2Ni2Si", "space_group": "R-3m", "property": "optical response and colour of a metal", "method": {"name": "r²SCAN+rVV10", "program": "dft", "known_error": "In our tests on 21 metals, its reflectance near 633 nm missed the measured one by 4 percentage points in the median, but by 19 to 28 in copper, TiN and AuAl₂, and in an earlier test by 38 in VN."}, "notes": ["The spectrum is that of independent particles, without local fields or spin–orbit coupling. The free electrons' damping isn't calculated, but taken as 0.1 eV. The transitions between bands are smeared by 0.1 eV, and their lifetimes, which would smooth peaks and dips, are left out.", "A reflectance is a flat surface's at normal incidence, and the colour is that of its mirror reflection in daylight. They and ε are means over polarisations. The film is free-standing and has that mean ε, and the sunlight is AM1.5G. The sphere is far smaller than the wavelength, and a value for a range is a mean over photon energy. The dip is the lowest clear local minimum from 390 to 750 nm, and its place is only rough.", "Local fields would change ε most for light polarised perpendicular to its layers.", "The lowest plasmon is taken as the first energy at which ε₁ rises through zero with an ε₂ under 2, or under 5 if that zero is sharp. The strongest peak of energy loss can lie far higher. Over 8 eV ε₁ often grazes zero, so the plasmon can be many eV wide, and another zero could have counted. Its energy hasn't been tested against measurement."], "values": {"unscreened_plasma_energy_of_free_electrons_eV": 4.67, "least_unscreened_plasma_energy_over_polarisations_eV": 2.18, "polarisation_of_plasmon_and_onset": "across c", "lowest_plasmon_eV": 11.26, "interband_onset_eV": null, "reflectance_percent": {"450 nm": 46, "550 nm": 39, "633 nm": 47, "650 nm": 48}, "permittivity_at_633_nm": {"ε1": -2.7, "ε2": 7.2}, "dip_in_reflectance": {"wavelength_nm": 520, "reflectance_percent": 36}, "interband_ε2": {"0.5 eV": 22, "0.75 eV": 11, "1 eV": 16, "1.25 eV": 16, "1.5 eV": 8.8, "2 eV": 6.8, "3 eV": 5.7, "5 eV": 4.0}, "plasmonic_quality_−ε1/ε2_at_633_nm": 0.37, "colour_CIELAB": {"L*": 70, "a*": 9, "b*": -4, "C*": 10}, "sunlight_absorbed_by_an_opaque_piece_percent": 42, "daylight_through_a_10_nm_film_percent": 50, "width_of_hyperbolic_range_eV": 0.4, "absorption_of_a_small_sphere_in_water_um2_per_um3": {"400 to 700 nm": 33, "700 to 1350 nm": 9.5}, "mean_interband_ε2_from_800_to_2500_nm": 14}, "structure": {"cell": {"a": 4.014, "c": 27.019}, "sites": [["Sr", "6c", 0, 0, 0.426], ["Ni", "6c", 0, 0, 0.3184], ["Si", "3a", 0, 0, 0]], "relaxed_in": "r²SCAN+rVV10", "starting_structure": "a calculated one from the Alexandria database"}, "ground_state": {"method": "r²SCAN+rVV10", "program": "dft", "energy_above_hull_meV_per_atom": 27, "magnetic_order": "none"}, "notes_on_the_results": {"notes": ["The free electrons' plasma energy is 4.67 eV (5.5 across c and 2.2 along c). The plasmon is given for light polarised across c, where the crystal conducts best. That polarisation's ε₁ first rises through zero at 4.16 eV, but with an ε₂ of 2.5 that is too damped to count as a plasmon. With such a loss a zero counts only if its width is under a fifth of its energy, and this one's width is 1.09 eV. The lowest zero that is sharp, or has little loss, is the plasmon at 11.26 eV.", "Up to 8 eV, the mean ε₂ of the transitions between bands has local peaks of 17 at 1.1 eV, 8.5 at 2.6 eV and 4.2 at 4.8 eV. For light polarised across c, the ε₂ of the transitions between bands is already over 1 at 0.3 eV, the lowest energy that is looked at, so no onset is given. A clear window, in which it stays under 1 just above the plasmon, is looked for only where the plasmon lies under 5 eV.", "At 633 nm, by axis, ε is −4.0 + 7.3i across c and −0.15 + 7.0i along c. Depending on the polarisation, it reflects 52% across c and 37% along c, a contrast of 15 points.", "Between 0.5 and 5 eV, a small sphere of it in water absorbs with its most prominent peak at 3.72 eV, where its cross-section for each volume is 82 μm² per μm³ and ε is −1.9 + 3.3i for the polarisation that absorbs most. The sphere's plasmon needs ε₁ near −3.5 and a small ε₂.", "From 0.54 eV to 0.94 eV the crystal is hyperbolic: ε₁ is negative for one polarisation and positive for another, and in both larger in size than ε₂. The loss matters least at 0.72 eV, where ε is −60 + 22i across c and 19 + 7.2i along c. Its lower end is set by the positive ε₁, and just beyond it ε is 5.9 + 6.4i along c. Its upper end is set by the positive ε₁, and just beyond it ε is 25 + 25i along c."]}, "run_times": {"this_property": ["r²SCAN+rVV10 single point with independent-particle optics (5 atoms, 578 k-points, 56 empty bands, k·p interpolation between the k-points): 23 min on 4 vCPUs (AMD EPYC)."]}}